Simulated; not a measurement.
{"formula": "NbFe2", "space_group": "P6_3/mmc", "property": "relaxed structure and ground state", "method": {"name": "revPBE", "program": "dft", "in_general": "The crystal is relaxed with density functional theory in a plane-wave PAW code, using revPBE, a GGA functional, with spin. DFT starts from a learned potential's guess (PET-MAD or PET-OMat) where that lies near the starting structure, and from the starting structure too where the guess goes far. A few collinear magnetic orders are tried wherever a moment survives, and the relaxation keeps the starting symmetry unless such an order lowers it. All this is at 0 K, for perfectly ordered crystals, without zero-point energy, spin–orbit coupling, a Hubbard U or long-range dispersion forces."}, "caution": "Some of these results are doubtful; see the notes after them.", "values": {"volume_Å3_per_atom": 13.36, "density_g_per_cm3": 8.48, "formation_energy_eV_per_atom": -0.134, "band_gap_eV": 0.0, "magnetic_order": "ferrimagnetic", "net_spin_moment_μB_per_formula_unit": 1.08, "largest_atomic_spin_moment_μB": 1.77}, "structure": {"cell": {"a": 4.822, "c": 7.961}, "sites": [["Nb", "4f", "1/3", "2/3", 0.0626], ["Fe", "2a", 0, 0, 0], ["Fe", "6h", 0.8307, 0.6614, 0.25]], "relaxed_in": "revPBE", "starting_structure": "a calculated one from the Materials Project", "before_relaxation": {"space_group": "P6_3/mmc", "cell": {"a": 4.777, "c": 8.078}, "sites": [["Nb", "4f", "1/3", "2/3", 0.0669], ["Fe", "2a", 0, 0, 0], ["Fe", "6h", 0.8297, 0.6594, 0.25]]}}, "notes_on_the_results": {"notes": ["Relaxed NbFe₂: space group P6_3/mmc, 12 atoms in the primitive cell, 13.36 Å³ per atom, 8.48 g/cm³", "Neighbours: Nb has 12 Fe (3 at 2.83 and 9 at 2.84 Å) and 4 Nb (3 at 2.96 and 1 at 2.98 Å). Fe1 has 6 Fe at 2.44 Å and 6 Nb at 2.83 Å [icosahedron]. Fe2 has 6 Fe (2 at 2.37, 2 at 2.44 and 2 at 2.45 Å) and 6 Nb at 2.84 Å [icosahedron].", "Formation energy: −0.134 eV per atom, from bcc Nb (space group Im-3m) and ferromagnetic bcc Fe (space group Im-3m).", "Magnetism: undecided, since the lowest states are too close to rank with confidence. One has opposed spins and no net moment, and the results here are for another, which is ferrimagnetic, with a net moment of 1.08 μB per formula unit (μ₀M = 0.313 T). Spins are parallel out to 2.37 Å, and opposed in half of the Fe1–Fe2 pairs at 2.44 Å and in none of the Fe2–Fe2 pairs at 2.45 Å. The moments within atomic spheres, whose radii are about 0.4 of each atom's shortest bond and so grow with it, are Nb 0.06 and −0.14; Fe1 1.72; Fe2 1.77 and −1.38 μB.", "This is the lowest state found from 31 collinear starts. On the structure relaxed from parallel spins, rougher runs with fewer k-points give the states these energies in meV per Fe, by the share of pairs that are opposed: this order (none of Fe2–Fe2 at 2.40 Å, half of Fe1–Fe2 at 2.42 Å, none of Fe1–Fe1 at 3.94 Å and half of Fe2–Fe2 at 4.19 Å), −11.9; none of Fe2–Fe2 at 2.40 Å, half of Fe1–Fe2 at 2.42 Å, all of Fe1–Fe1 at 3.94 Å and half of Fe2–Fe2 at 4.19 Å, −8.4; none of Fe2–Fe2 at 2.40 Å, 1/3 of Fe1–Fe2 at 2.42 Å, none of Fe1–Fe1 at 3.94 Å and 2/3 of Fe2–Fe2 at 4.19 Å, −1.6; parallel, 0; all of Fe2–Fe2 at 2.40 Å and all at 4.19 Å (1.6 μB on only half of the Fe), +23. With each relaxed and with the full k-points, this state lies 15.8 meV per Fe below parallel spins. The list leaves out further states, from +8.0 up.", "This order shifts atoms by up to 0.03 Å, which is averaged out in the structure above.", "Band gap (revPBE): none, so it is a metal. The density of states at the Fermi level, averaged over about 0.1 eV, is 1.15 per eV per atom. Its spin polarisation is 7%, in favour of the majority spin."]}, "run_times": {"this_calculation": ["revPBE single point, 16 runs (12 atoms): from 6 s (320 k-points, light settings) to 89 s (700 k-points, spin-polarised) on 4 vCPUs, summing to 6.9 min.", "revPBE single point, 8 runs (spin-polarised): from 15 s (12 atoms, 700 k-points) to 84 s (12 atoms, 320 k-points, light settings) on 16 vCPUs, summing to 4.0 min.", "revPBE relaxation, 7 runs (spin-polarised): from 9 s (12 atoms, 320 k-points, 7 steps) to 32 s (24 atoms, 128 k-points, 6 steps) on 16 vCPUs, summing to 2.5 min.", "revPBE single point, 13 runs (spin-polarised, light settings): from 32 s (12 atoms, 320 k-points) to 7.4 min (24 atoms, 160 k-points) on 16 vCPUs, summing to 46 min.", "revPBE single point, 7 runs (12 atoms, spin-polarised, light settings): from 15 s (245 k-points) to 3.6 min (320 k-points) on 4 vCPUs (AMD EPYC), summing to 13 min.", "revPBE single point, with its SCF unconverged (12 atoms, 320 k-points, spin-polarised, light settings): 5.4 min on 4 vCPUs (AMD EPYC).", "revPBE single point with band energies (12 atoms, 700 k-points, bands at 138 k-points, spin-polarised): 37 s on 16 vCPUs (Intel Xeon).", "Together these used 16 vCPU-hours."]}}